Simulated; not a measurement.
{"formula": "BiFeO3", "space_group": "R-3c", "property": "Bader charges", "method": {"name": "r²SCAN+U (U = 2.5 eV on Fe), with Bader's analysis of the density", "program": "our DFT code", "known_error": "In our tests on over 100 crystals, our DFT code's and VASP's mean charges of an element differed by 0.01 e in the median, and by about 0.3 e at most, in perchlorates, where our DFT code's match a calculation with all the electrons."}, "notes": ["A Bader charge is not an oxidation state: in a salt it's usually smaller, and in an alloy it also counts how the atoms share the space.", "Our own script averages the atoms' charges, and gives any maximum of the density on a bond between two like atoms of a non-metal or metalloid to those atoms.", "The values leave out spin–orbit coupling.", "The remaining notes are on the crystal's structure and ground state.", "In our tests on oxides, the gap in r²SCAN with a U missed measured ones by 0.5 eV on average, and was about as often too wide as too narrow.", "With spin–orbit coupling a gap in r²SCAN+U is usually too narrow, so it needn't be nearer the real one than the gap without.", "r²SCAN+U can choose the wrong magnetic order, or give one to a crystal that really has none."], "values": {"mean_charges_e": {"Bi": 1.96, "Fe": 1.91, "O": -1.29}, "mean_basin_volumes_Å3": {"Bi": 16.9, "Fe": 7.3, "O": 11.9}}, "structure": {"cell": {"a": 5.582, "c": 13.308}, "sites": [["Bi", "6a", 0, 0, 0.25], ["Fe", "6b", 0, 0, 0], ["O", "18e", 0.4163, 0, 0.25]], "relaxed_in": "r²SCAN+U (U = 2.5 eV on Fe)", "starting_structure": "a calculated one from the Open Quantum Materials Database"}, "ground_state": {"method": "r²SCAN+U", "program": "our DFT code", "energy_above_hull_meV_per_atom": 65, "magnetic_order": "antiferromagnetic"}, "notes_on_the_results": {"notes": ["The remaining notes are on the crystal's structure and ground state.", "Another structure of this formula, a measured one (COD 2102909) in space group R3c, lies 62 meV per atom below the crystal."]}, "run_times": {"this_property": ["Our DFT code, r²SCAN+U single point with Bader charges (10 atoms, 7×7×7 k-mesh, spin-polarised): 41 s on 4 vCPUs (Intel Xeon)."]}}